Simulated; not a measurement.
{"formula": "Sc2AlN", "space_group": "P6_3/mmc", "property": "orbital make-up of the electronic states", "method": {"name": "r²SCAN, with Löwdin's projections of the states", "program": "our DFT code", "known_error": "In our tests on 61 crystals, our DFT code and VASP agreed within 0.05 eV on a centre and 1 point on a share nine times in ten, but another choice of orbitals often changes a share by 10 to 60% of itself, and typically moves a centre by 0.1 eV, or by 0.3 for an early metal's d and 0.7 for a metal's p."}, "notes": ["Our DFT code projects the states on free atoms' orbitals, made orthogonal by Löwdin's method, and our own script averages over energy, so counts and shares are approximate.", "A shell's centre is the mean energy of the middle 80% of its filled states, over all its element's atoms, and its marks are the means around their 10% and 90% points. Its count includes its share of the bonds, so a formally empty shell has one too.", "What a shell has below the lowest energy that is counted, as in the 2s bands of N, O and F, is left out, so its count can be short.", "Energies are from the Fermi level, and states are counted down to −12 eV. A shell may have gaps between its marks, so its centre is a mean and needn't be a level. Weight in a distant band can pull a mark far out, and the centre too.", "Densities of states are of both spins, and are converged to about 5%, except beside narrow peaks and in dips. Those at the Fermi level are averaged over about 0.1 eV, so beside a steep edge they take in its tail.", "The rest of the states lies in shells that aren't named, such as most elements' outer s, or in no orbital, as between the atoms. Most metals' empty p shells aren't projected on, so their neighbours' counts and shares take in part of that weight.", "The d shell of Sc is wide enough to take in part of the neighbours' states, so its weight in the filled states and at the Fermi level can be too high."], "structure": {"cell": {"a": 3.206, "c": 14.488}, "sites": [["Sc", "4f", "1/3", "2/3", 0.5848], ["Al", "2c", "1/3", "2/3", 0.25], ["N", "2a", 0, 0, 0]], "relaxed_in": "r²SCAN", "starting_structure": "a calculated one from the Alexandria database"}, "values": {"filled_shells": {"Sc 3d": {"electrons_per_atom": 1.7, "centre_eV": -2.32, "lower_mark_eV": -4.8, "upper_mark_eV": -0.2}, "Al 3p": {"electrons_per_atom": 2.4, "centre_eV": -2.02, "lower_mark_eV": -5.6, "upper_mark_eV": -0.5}, "N 2p": {"electrons_per_atom": 4.2, "centre_eV": -4.04, "lower_mark_eV": -5.1, "upper_mark_eV": -3.3}}, "states_at_the_fermi_level_per_eV_per_atom": 0.54, "mean_states_per_eV_per_atom_in_ranges_from_the_fermi_level": {"−1.5 to 0 eV": 0.51, "−0.3 to 0 eV": 0.6, "0 to 0.3 eV": 0.47, "0 to 1.5 eV": 0.41}, "shares_at_the_fermi_level_percent": {"Sc 3d": 77, "Al 3p": 15, "N 2p": 1, "the rest": 7}, "states_at_the_fermi_level_per_eV_per_atom_of_its_element": {"Sc 3d": 0.83, "Al 3p": 0.31, "N 2p": 0.025}}, "ground_state": {"method": "r²SCAN", "program": "our DFT code", "energy_above_hull_meV_per_atom": 118, "magnetic_order": "none"}, "notes_on_the_results": {"notes": ["Within 1.5 eV of the Fermi level the density of states, per eV and atom and averaged over about 0.1 eV, is highest (0.78) at −0.65 eV. It stays above half of that from −1.63 to +0.33 eV, which reaches beyond those 1.5 eV. Within 1.5 eV of the Fermi level it is lowest (0.34) at +0.50 eV."]}, "run_times": {"this_property": ["Our DFT code, r²SCAN single point with density of states (8 atoms, 507 k-points, 2,880-point k-mesh for the density of states): 18 s on 4 vCPUs (AMD EPYC)."]}}